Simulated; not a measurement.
{"formula": "Ba2Pt3AgGa4", "space_group": "P-4m2", "property": "electric field gradients and quadrupole couplings", "method": {"name": "r²SCAN", "program": "dft", "known_error": "These runs use's own PAW data, which differ from the ground state's."}, "notes": ["The gradients are for atoms at rest. Vzz is the tensor's principal value of largest size. A coupling is the size of eQVzz/h, for the isotope's tabulated quadrupole moment Q (Stone, IAEA, INDC(NDS)-0833, 2021). A site's number counts its element's sites in the structure's order.", "Spin–orbit coupling is left out, which can move the gradients at and beside Pt. In our tests it moved some heavy elements' by next to nothing, and Bi's in Bi₂Se₃ by over half."], "caution": "Some of these results are doubtful; see the notes after them.", "structure": {"cell": {"a": 4.556, "c": 10.346}, "sites": [["Ba", "2g", 0, 0.5, 0.2504], ["Pt", "1a", 0, 0, 0], ["Pt", "2g", 0, 0.5, 0.6218], ["Ag", "1b", 0.5, 0.5, 0], ["Ga", "1c", 0.5, 0.5, 0.5], ["Ga", "1d", 0, 0, 0.5], ["Ga", "2g", 0, 0.5, 0.8766]], "relaxed_in": "r²SCAN", "starting_structure": "a calculated one from the Alexandria database"}, "values": {"sites": {"Ba": {"Vzz_1e21_V_per_m2": -1.81, "asymmetry": 0.71, "isotope": "137Ba", "quadrupole_coupling_size_MHz": 10.3, "highest_NQR_line_MHz": 5.58}, "Pt1": {"Vzz_1e21_V_per_m2": 18.7, "asymmetry": 0.0, "Vzz_axis": "along c"}, "Pt2": {"Vzz_1e21_V_per_m2": -9.93, "asymmetry": 0.14, "Vzz_axis": "along c (towards a neighbouring Ga)"}, "Ag": {"Vzz_1e21_V_per_m2": 10.5, "asymmetry": 0.0}, "Ga1": {"Vzz_1e21_V_per_m2": 0.8, "asymmetry": 0.0, "isotope": "69Ga", "quadrupole_coupling_size_MHz": 3.32, "highest_NQR_line_MHz": 1.66}, "Ga2": {"Vzz_1e21_V_per_m2": -0.24, "asymmetry": 0.0, "isotope": "69Ga", "quadrupole_coupling_size_MHz": 0.991, "highest_NQR_line_MHz": 0.495}, "Ga3": {"Vzz_1e21_V_per_m2": 3.48, "asymmetry": 0.7, "isotope": "69Ga", "quadrupole_coupling_size_MHz": 14.4, "highest_NQR_line_MHz": 7.75}}}, "ground_state": {"method": "r²SCAN", "program": "dft", "energy_above_hull_meV_per_atom": 39, "magnetic_order": "none"}, "notes_on_the_results": {"notes": ["By Löwdin's projections in the DFT code, Pt1's d orbitals hold 9.08 electrons, and dxy + dx²−y² − (dxz + dyz)/2 − dz² is −0.07, with z along the axis of Vzz; Pt2's d orbitals hold 9.04 electrons, and dxy + dx²−y² − (dxz + dyz)/2 − dz² is −0.03, with z along the axis of Vzz. These counts move charge from anions to cations, so they compare only between sites with like neighbours, and to about 0.03 electron. A positive imbalance makes Vzz more positive, but uneven p orbitals, which aren't counted, often outweigh it.", "The gradient at Pt1 and Pt2 is what is left of large parts that cancel.", "At Ba, Ag, Ga1, Ga2 and Ga3, a coarser mesh of k-points may change the gradient by up to a quarter, or by 0.04 × 10²¹ V/m² where it is small.", "We haven't compared a gradient at Pt1 and Pt2 with measurement, so the known error doesn't cover it."]}, "run_times": {"this_property": ["r²SCAN single point with electric field gradients (10 atoms, 1,960 k-points): 78 s on 4 vCPUs (Intel Xeon).", "r²SCAN single point with electric field gradients on a coarser k-mesh as a check (10 atoms, 864 k-points): 97 s on 4 vCPUs (Intel Xeon).", "r²SCAN single point (10 atoms, 432 k-points): 48 s on 4 vCPUs (AMD EPYC).", "Together these used 15 vCPU-minutes."]}}